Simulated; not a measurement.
{"formula": "Fe2TiO5", "space_group": "C2/c", "property": "band gap and magnetic moments under pressure", "method": {"name": "r²SCAN+U (U = 2.5 eV on Fe and 1.4 eV on Ti), from cells of slightly less and more volume with the shape and atoms relaxed, at 0 K", "program": "dft", "known_error": "In our tests of r²SCAN on nine mostly stiff crystals without moments, the gap's dE/d ln V was on average 1.0 eV from the measured one and its dE/dP 7 meV per GPa, though a soft crystal's error per GPa can be many times that, and those tests say nothing of a magnet's slopes."}, "notes": ["The remaining notes are on the crystal's structure and ground state.", "A real form can lie above another if it is made at high pressure or temperature. DFT can also misrank two forms, as r²SCAN puts rutile above anatase, and hcp Co above bcc.", "In our tests on oxides, the gap in r²SCAN with a U missed measured ones by 0.5 eV on average, and was about as often too wide as too narrow.", "r²SCAN+U can choose the wrong magnetic order, or give one to a crystal that really has none."], "caution": "Some of these results are doubtful; see the notes after them.", "structure": {"cell": {"a": 10.143, "b": 5.028, "c": 7.053, "beta": 111.07}, "sites": [["Fe", "8f", 0.1353, 0.4954, 0.2282], ["Ti", "4a", 0, 0, 0], ["O", "4e", 0, 0.8135, 0.25], ["O", "8f", 0.0823, 0.3333, 0.4505], ["O", "8f", 0.1849, 0.1523, 0.1503]], "relaxed_in": "r²SCAN+U (U = 2.5 eV on Fe and 1.4 eV on Ti)", "starting_structure": "a calculated one from the Materials Project"}, "values": {"gap_slope_with_pressure_meV_per_GPa": -0.8, "gap_slope_with_log_volume_eV": 0.17, "least_direct_gap_slope_with_log_volume_eV": 0.07, "log_moment_slope_with_log_volume": 0.12, "hydrostatic_bulk_modulus_GPa": 204}, "ground_state": {"method": "r²SCAN+U", "program": "dft", "energy_above_hull_meV_per_atom": 32, "band_gap_eV": 2.49, "magnetic_order": "antiferromagnetic"}, "notes_on_the_results": {"notes": ["With 2% less and more volume (steps of 0.02 in ln V), and the shape and atoms relaxed, in the same magnetic order, the pressure changes by +4.23 and −3.91 GPa, which is a bulk modulus of 204 GPa. Each 1% of volume changes a by 0.40%, b by 0.29% and c by 0.37%, and the angles too.", "The r²SCAN+U gap changes by −6 meV when squeezed and by +1 meV when stretched, so dE/d ln V is 0.17 eV and dE/dP is −0.8 meV per GPa. The two sides differ, so that slope is rough.", "The least direct gap changes by −4 meV when squeezed and by −1 meV when stretched, so its dE/d ln V is 0.07 eV and its dE/dP is −0.4 meV per GPa. The two sides differ, so that slope is rough.", "The integral of the spin density's size, which is 1.12 μB per atom, changes by −0.25% when squeezed and by +0.23% when stretched, so d ln m/d ln V is 0.12.", "A slope of under 1 eV in the volume is within the method's error, so even its sign is unsure.", "The remaining notes are on the crystal's structure and ground state.", "Another structure of this formula, one from the Materials Project in space group Cmc2_1, lies 13 meV per atom below the crystal."]}, "run_times": {"this_property": ["r²SCAN+U relaxation in a fixed cell, 7 runs (32 atoms, 120 k-points, spin-polarised): from 35 s (1 step) to 77 s (4 steps) on 16 vCPUs (AMD EPYC), summing to 7.2 min.", "r²SCAN+U single point with band energies, 3 runs (32 atoms, 120 k-points, bands at 56 k-points, spin-polarised): 37 to 47 s each on 16 vCPUs (AMD EPYC), summing to 2.1 min.", "Together these used 2.5 vCPU-hours."]}}